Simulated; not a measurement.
{"formula": "TaNbMoFe", "space_group": "F-43m", "property": "relaxed structure and formation energy", "method": {"name": "r²SCAN", "program": "dft", "known_error": "On magnetic metals in our tests, it missed measured formation enthalpies by 0.08 eV per atom and volumes by 2% on average. Its competing phases and elements may have used any of our builds. Put on one zero, their energies agreed within 0.13 meV per atom in nine of ten, but about one magnetic run in fifty ended in another state."}, "notes": ["A learned potential took the relaxation's first steps, and DFT finished it. No distortion of lower symmetry was looked for, except any that an order of spins or orbitals brings, so the crystal may be unstable against one.", "The values with spin–orbit coupling rest on a further run, with no atom moved and the spins started along c. All the others leave it out.", "The hull is built from a list of measured and predicted phases of these elements, in the same method. Most of those were relaxed by a learned potential and then loosely by DFT, which in a few left the potential's cell as it was.", "In our tests the cohesive energies of 22 transition metals missed by 0.4 eV per atom on average, and a compound carries its elements' errors in proportion.", "The states at the Fermi level are averaged over about 0.1 eV.", "Our list of phases has no other structure of this formula, so none was compared.", "r²SCAN puts the magnetic metals Cr, Fe and Co too low in energy beside many of their compounds, so one that has been made can seem unstable, most of all where that element is among its competing phases. In our tests, the formation energies of CoSb, Co₂P, Zr₂Co, HfCo₂, FeGe, FeSi and Cr₃Si lay about 0.1 to 0.2 eV per atom above measured ones, but those of Pt's alloys with Cr or Fe (CrPt₃, FePt, FePt₃ and Fe₃Pt) lay about as far below.", "r²SCAN can give a metal moments that are too large, or that the real one lacks, and can choose the wrong order."], "structure": {"cell": {"a": 6.289}, "sites": [["Ta", "4a", 0, 0, 0], ["Nb", "4b", 0.5, 0.5, 0.5], ["Mo", "4c", 0.25, 0.25, 0.25], ["Fe", "4d", 0.75, 0.75, 0.75]], "relaxed_in": "r²SCAN", "before_relaxation": {"source": "a calculated one from the Alexandria database", "space_group": "F-43m", "cell": {"a": 6.3}, "sites": [["Ta", "4a", 0, 0, 0], ["Nb", "4b", 0.5, 0.5, 0.5], ["Mo", "4c", 0.25, 0.25, 0.25], ["Fe", "4d", 0.75, 0.75, 0.75]]}}, "values": {"formation_energy_eV_per_atom": -0.041, "energy_above_hull_meV_per_atom": 79, "cohesive_energy_eV_per_atom": 6.21, "band_gap_eV": 0.0, "states_at_fermi_level_per_eV_per_atom": 0.48, "unenhanced_sommerfeld_coefficient_mJ_per_K2_per_mol_of_atoms": 1.13, "density_g_per_cm3": 11.37, "volume_Å3_per_atom": 15.54, "magnetic_order": "antiferromagnetic", "kind_of_order_is_decided_in_this_method": true, "net_moment_μB_per_formula_unit": 0.0, "formation_energy_with_spin_orbit_eV_per_atom": -0.045, "band_gap_with_spin_orbit_eV": 0.0, "states_at_fermi_level_with_spin_orbit_per_eV_per_atom": 0.48, "dimensions_of_bonding": 3, "is_polar": false, "nearest_neighbours_Å": {"Nb–Fe": 2.72, "Nb–Mo": 2.72, "Ta–Mo": 2.72}, "neighbours": {"Ta": "4 Mo at 2.72 Å, 4 Fe at 2.72 Å and 6 Nb at 3.14 Å", "Nb": "4 Mo at 2.72 Å, 4 Fe at 2.72 Å and 6 Ta at 3.14 Å", "Mo": "4 Ta at 2.72 Å, 4 Nb at 2.72 Å and 6 Fe at 3.14 Å", "Fe": "4 Nb at 2.72 Å, 4 Ta at 2.72 Å and 6 Mo at 3.14 Å"}, "lowest_mixture_of_other_formulas": [{"formula": "Ta2Nb3Mo4", "space_group": "P-3m1", "share_of_atoms": 0.409, "formation_energy_eV_per_atom": -0.156, "structure_is_by_analogy": true}, {"formula": "TaFe2", "space_group": "P6_3/mmc", "share_of_atoms": 0.232, "formation_energy_eV_per_atom": -0.083, "structure_is_from": "the Materials Project"}, {"formula": "Nb5Mo3", "space_group": "P4/mmm", "share_of_atoms": 0.182, "formation_energy_eV_per_atom": -0.11, "structure_is_from": "OQMD"}, {"formula": "Ta6Fe7", "space_group": "R-3m", "share_of_atoms": 0.177, "formation_energy_eV_per_atom": -0.094, "structure_is_from": "the Materials Project"}], "energy_above_that_mixture_meV_per_atom": 79}, "notes_on_the_results": {"notes": ["The formation energy is relative to bcc Ta, bcc Nb, bcc Mo and ferromagnetic bcc Fe."]}, "run_times": {"relaxation_and_ground_state": ["The learned potential PET-OMat, first guess at the structure, which DFT may not use (4 atoms): 7 s on 4 vCPUs (AMD EPYC).", "r²SCAN single point, 10 runs: from 4 s (4 atoms, 5×5×5 k-mesh, spin-polarised) to 33 s (8 atoms, 720 k-points, spin-polarised) on 4 vCPUs (AMD EPYC), summing to 2.3 min.", "r²SCAN single point (16 atoms, 256 k-points, spin-polarised, light settings): 19 s on 16 vCPUs (Intel Xeon).", "r²SCAN relaxation (4 atoms, 9×9×9 k-mesh, spin-polarised, 5 steps): 9 s on 4 vCPUs (AMD EPYC).", "r²SCAN relaxation, 2 runs (spin-polarised): 10 s (4 atoms, 15×15×15 k-mesh, 4 steps) and 14 s (8 atoms, 294 k-points, 5 steps) on 16 vCPUs (Intel Xeon).", "r²SCAN single point, 3 runs (4 atoms, spin-polarised, light settings): from 7 s to 14 s (both of those: 9×9×9 k-mesh) on 4 vCPUs (AMD EPYC), summing to 31 s.", "r²SCAN single point with band energies (8 atoms, 720 k-points, bands at 186 k-points, spin-polarised): 24 s on 16 vCPUs (Intel Xeon).", "r²SCAN single point with density of states (8 atoms, 245 k-points, 1,960-point k-mesh for the density of states, spin-polarised): 22 s on 16 vCPUs (Intel Xeon).", "r²SCAN+SOC single point with density of states (8 atoms, 245 k-points, 1,960-point k-mesh for the density of states): 32 s on 16 vCPUs (Intel Xeon).", "Together these used 45 vCPU-minutes."]}}